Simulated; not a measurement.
{"material": "amorphous Ta₆₉Si₃₁ oxide", "family": "amorphous high-κ oxides", "design": {"base": "Ta", "second": "Si", "second_percent": 31, "third": null, "third_percent": 0, "fourth": null, "fourth_percent": 0, "nitrogen": 0}, "nominal_atomic_percent": {"O": 70.1, "Si": 9.27, "Ta": 20.63}, "method": "One cell of this glass, which learned potentials quenched from the melt and DFT then relaxed. One cell's values scatter about the glass's. Springs kept the hot anions from pairing. So fast a quench leaves more disorder than a real glass has, and the composition may really crystallise or unmix. VASP then calculated the cells in r²SCAN+rVV10 at one k-point, without spin. A cell counts as relaxed if no force is over 0.15 eV/Å. A learned potential proposes how the ions follow a strain or a field, and directions in which it slides are pinned. That can leave one cell's modulus a fifth too high. The moduli are Voigt's averages, an upper bound. Neighbours are counted within 1.32 times the cation's usual distance to its three nearest anions, and their means are over the cations. The mean bond length averages each kind of bond's median. The formation energy is from the elements' crystals and molecules, whose runs had their own cutoff and k-meshes, with no correction. The electrons' responses are plain r²SCAN's. The spectrum is of independent electrons on a finer mesh, with the empty bands raised by HSE06's shift. Tauc's line is fitted where α is 30,000 to 200,000 per cm, and no gap is given where it ends well below the cells' lowest transitions. The index is at 633 nm, from ε∞ in a finite field, with that spectrum's dispersion.", "check_against_measurements": {"summary": "Against measurements on dense films and bulk glasses of oxides and oxynitrides, this method's mean error, and its root-mean-square error in a change, were: density 1% low and 5% (45 cases); Young's modulus 18% low and 21% (29 cases); index 1% high and 3% (34 cases); dielectric constant κ 3% low and 37% (76 cases); Tauc gap 13% low and 23% (31 cases, and 1 with no value). Over amorphous materials of all sorts, they were 1% high and 2% for 50 bond lengths, and 1% high and 13% for 53 coordination numbers. No formation energy or thermal conductivity was compared.", "properties": {"density": {"bar": "met", "least_change_taken_as_resolved": "12%"}, "Young's modulus": {"bar": "missed, with an error in a change of 21% (23% among films), against a bar of 11% and 64% for predicting no change", "least_change_taken_as_resolved": "26%"}, "refractive index": {"bar": "missed, with an error in a change of 4.1% among films, against a bar of 3.5% and 19% for predicting no change", "least_change_taken_as_resolved": "7%"}, "dielectric constant κ": {"bar": "missed, with an error in a change of 37% (45% among films), against a bar of 15% and 90% for predicting no change", "least_change_taken_as_resolved": "57%"}, "Tauc gap": {"bar": "missed, with an error in a change of 23%, against a bar of 9% and 39% for predicting no change", "least_change_taken_as_resolved": "26%"}, "mean bond length": {"bar": "missed, with an error in a change of 2.7% among films, against a bar of 2% and 22% for predicting no change", "least_change_taken_as_resolved": "4%"}, "mean coordination number": {"bar": "missed, with an error in a change of 13% (15% among films), against a bar of 10% and 69% for predicting no change", "least_change_taken_as_resolved": "17%"}}}, "atoms_in_the_cell": {"O": 68, "Si": 9, "Ta": 20}, "density_g_per_cm3": 6.2, "youngs_modulus_gpa": 76.67, "mean_coordination": 5.241, "mean_bond_length_angstrom": 1.874, "formation_energy_ev_per_atom": -2.994, "bulk_modulus_gpa": 54.8, "shear_modulus_gpa": 30.261, "failures": [], "structure_from_the_learned_potential": {"cubic_cell_side_angstrom": 11.029, "positions_angstrom": {"O": [[4.036, 9.623, 0.335], [5.181, 2.967, 10.707], [8.526, 4.233, 0.668], [5.318, 1.959, 8.244], [10.626, 3.384, 7.971], [7.07, 9.923, 0.43], [2.028, 6.262, 3.36], [8.612, 8.238, 5.153], [6.535, 10.747, 8.835], [4.854, 5.703, 4.18], [9.018, 1.357, 1.684], [3.045, 2.997, 9.239], [4.239, 8.007, 2.452], [2.739, 5.609, 5.571], [8.874, 6.055, 7.939], [6.865, 7.606, 1.807], [9.435, 7.19, 1.97], [4.362, 10.171, 6.041], [4.372, 3.379, 5.171], [6.796, 6.308, 6.333], [4.6, 3.444, 2.62], [0.54, 1.809, 9.952], [7.031, 10.271, 6.321], [4.184, 5.616, 7.427], [1.201, 1.124, 5.335], [3.077, 0.973, 7.07], [1.73, 5.289, 8.328], [5.635, 10.14, 2.821], [8.272, 1.506, 7.684], [2.087, 3.296, 4.075], [9.758, 9.162, 9.955], [10.665, 8.246, 7.504], [2.248, 3.426, 6.868], [7.581, 3.894, 7.389], [3.916, 5.503, 10.377], [5.607, 7.872, 10.481], [0.527, 8.564, 3.336], [4.072, 0.979, 4.255], [10.803, 10.695, 0.921], [6.453, 1.743, 5.545], [10.766, 0.59, 3.375], [8.492, 6.818, 10.521], [1.861, 9.593, 6.833], [2.97, 7.464, 9.256], [0.205, 6.84, 9.833], [10.953, 10.791, 8.13], [5.274, 7.898, 7.457], [1.702, 10.275, 10.19], [10.279, 6.333, 4.233], [7.962, 8.57, 8.249], [3.778, 9.973, 8.633], [9.3, 4.335, 5.501], [1.158, 4.495, 10.613], [10.135, 3.655, 3.164], [8.191, 5.101, 3.068], [5.814, 8.239, 4.956], [3.036, 4.939, 1.655], [6.177, 5.323, 1.101], [1.927, 7.482, 0.887], [9.001, 0.491, 10.022], [6.381, 5.726, 8.885], [9.723, 1.682, 5.565], [7.018, 2.577, 2.982], [9.088, 9.783, 2.78], [3.829, 0.86, 10.316], [10.593, 10.147, 5.611], [2.744, 9.834, 3.326], [3.392, 7.983, 4.901]], "Si": [[4.386, 2.14, 9.548], [9.866, 0.036, 2.163], [9.531, 4.948, 4.029], [7.371, 5.469, 7.631], [2.704, 4.995, 7.066], [10.758, 0.608, 4.96], [3.228, 10.383, 7.177], [3.318, 10.371, 10.146], [0.252, 9.658, 7.026]], "Ta": [[1.22, 3.4, 9.146], [5.436, 2.29, 4.057], [9.217, 3.017, 6.843], [6.614, 0.885, 7.296], [2.749, 2.102, 5.529], [9.781, 8.119, 3.555], [10.958, 11.02, 10.061], [4.673, 4.398, 0.793], [7.997, 6.201, 1.171], [4.37, 9.632, 4.188], [2.278, 7.96, 2.705], [4.894, 6.943, 9.087], [7.933, 10.024, 9.837], [5.584, 8.91, 1.285], [3.198, 4.731, 3.609], [4.605, 6.751, 5.697], [9.667, 7.444, 8.98], [7.211, 8.417, 6.358], [8.612, 3.139, 2.143], [1.953, 6.363, 10.371]]}}, "structure_relaxed_by_dft": {"cubic_cell_side_angstrom": 10.993, "positions_angstrom": {"O": [[4.01, 9.595, 0.367], [5.2, 2.938, 10.685], [8.527, 4.26, 0.642], [5.302, 1.933, 8.214], [10.597, 3.341, 7.915], [7.053, 9.941, 0.471], [2.003, 6.281, 3.352], [8.585, 8.153, 5.142], [6.506, 10.669, 8.799], [4.819, 5.685, 4.121], [8.971, 1.356, 1.68], [3.066, 3.029, 9.216], [4.245, 8.02, 2.494], [2.722, 5.592, 5.542], [8.834, 5.989, 7.919], [6.846, 7.597, 1.821], [9.432, 7.191, 1.94], [4.393, 10.16, 6.059], [4.36, 3.391, 5.183], [6.757, 6.243, 6.297], [4.533, 3.416, 2.6], [0.566, 1.772, 9.891], [7.048, 10.216, 6.277], [4.15, 5.616, 7.409], [1.165, 1.132, 5.37], [3.042, 0.97, 7.087], [1.694, 5.305, 8.303], [5.628, 10.165, 2.83], [8.248, 1.461, 7.673], [2.067, 3.284, 4.079], [9.743, 9.128, 9.896], [10.658, 8.175, 7.456], [2.231, 3.423, 6.871], [7.513, 3.833, 7.347], [3.922, 5.496, 10.333], [5.619, 7.894, 10.442], [0.529, 8.584, 3.302], [4.032, 1.003, 4.273], [10.752, 10.645, 0.908], [6.443, 1.721, 5.517], [10.753, 0.587, 3.347], [8.448, 6.842, 10.479], [1.875, 9.544, 6.797], [2.958, 7.454, 9.239], [0.201, 6.815, 9.839], [10.906, 10.741, 8.071], [5.278, 7.872, 7.422], [1.685, 10.195, 10.139], [10.307, 6.323, 4.206], [7.951, 8.512, 8.211], [3.783, 9.91, 8.62], [9.258, 4.33, 5.479], [1.15, 4.467, 10.577], [10.13, 3.653, 3.148], [8.197, 5.131, 3.05], [5.799, 8.196, 4.925], [3.002, 4.955, 1.622], [6.157, 5.302, 1.108], [1.947, 7.491, 0.889], [8.954, 0.478, 9.972], [6.342, 5.688, 8.862], [9.624, 1.641, 5.506], [6.999, 2.663, 2.996], [9.029, 9.766, 2.791], [3.786, 0.858, 10.275], [10.561, 10.08, 5.562], [2.744, 9.839, 3.364], [3.377, 7.973, 4.934]], "Si": [[4.38, 2.133, 9.523], [9.823, 0.038, 2.153], [9.533, 4.946, 4.017], [7.324, 5.412, 7.607], [2.667, 5.0, 7.046], [10.708, 0.595, 4.933], [3.228, 10.344, 7.173], [3.298, 10.323, 10.123], [0.262, 9.601, 6.981]], "Ta": [[1.221, 3.379, 9.093], [5.416, 2.314, 4.051], [9.169, 2.982, 6.803], [6.588, 0.85, 7.26], [2.736, 2.085, 5.523], [9.754, 8.103, 3.543], [10.918, 10.955, 10.007], [4.654, 4.37, 0.792], [7.979, 6.191, 1.169], [4.385, 9.614, 4.199], [2.274, 7.983, 2.705], [4.875, 6.936, 9.067], [7.9, 9.961, 9.819], [5.581, 8.912, 1.301], [3.154, 4.737, 3.585], [4.592, 6.709, 5.673], [9.648, 7.395, 8.933], [7.186, 8.36, 6.347], [8.602, 3.15, 2.118], [1.957, 6.329, 10.364]]}}, "run_times": ["melt and quench on the learned potential PET-MAD-S 1.6 (with VASP's single points, to correct its pressure), 6 runs (97 atoms): 3,244 to 5,644 s each on 4 vCPUs (Intel Xeon).", "r²SCAN+rVV10 relaxation in VASP, 6 runs (97 atoms): 358 to 1,249 s each on 16 vCPUs (AMD EPYC, Intel Xeon).", "r²SCAN response to a field in VASP, 4 runs (97 atoms): 1,051 to 2,048 s each on 16 vCPUs (AMD EPYC, Intel Xeon).", "r²SCAN+rVV10 force constants in VASP, 4 runs (97 atoms): 510 to 907 s each on 16 vCPUs (AMD EPYC, Intel Xeon).", "r²SCAN+rVV10 elastic constants in VASP, 6 runs (97 atoms): 760 to 1,517 s each on 16 vCPUs (AMD EPYC, Intel Xeon).", "HSE06 levels in VASP, 4 runs (97 atoms): 183 to 282 s each on 16 vCPUs (AMD EPYC, Intel Xeon).", "r²SCAN optical spectrum in VASP, 4 runs (97 atoms): 427 to 927 s each on 16 vCPUs (AMD EPYC, Intel Xeon).", "r²SCAN response to a field in VASP (again, by damped steps, as the Born charges had missed their sum rule), 2 runs (97 atoms): 2,584 to 3,158 s each on 16 vCPUs (AMD EPYC)."]}